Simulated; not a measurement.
{"formula": "Pa2Ru6P", "space_group": "Fm-3m", "property": "Mössbauer parameters", "of": {"nucleus": "99Ru"}, "method": {"name": "r²SCAN", "program": "dft", "known_error": "In our tests its isomer shifts missed 11 measured ones by 0.06 mm/s on average, of a range of 1.9."}, "notes": ["The parameters are for atoms at rest. Velocities are for the γ ray of 89.4 keV. The coupling is eQVzz, for the excited level's tabulated quadrupole moment Q of +231 mb (Stone, IAEA, INDC(NDS)-0833, 2021).", "The isomer shift is against Ru metal, from the density at the nucleus by a straight line that is fitted to the measured shifts of 11 sites. Four of those are complex ions, which we calculated in salts of our own choice. We haven't compared this nucleus's calculated couplings with measured ones.", "Spin–orbit coupling is left out, which can move the gradients at and beside Pa. In our tests it moved some heavy elements' by next to nothing, and Bi's in Bi₂Se₃ by over half.", "The remaining notes are on the crystal's structure and ground state.", "Few compounds of Pa have been made, so a missing competing phase is likelier than usual.", "DFT can miss strong correlation in the 5f bands of protactinium, so the real states at the Fermi level may be quite different."], "values": {"sites": {"Ru": {"isomer_shift_mm_per_s": -0.15, "quadrupole_coupling_mm_per_s": -0.46, "Vzz_1e21_V_per_m2": -5.96, "asymmetry": 0, "Vzz_axis": "along ⟨100⟩ (towards a neighbouring P)"}}}, "structure": {"cell": {"a": 8.35}, "sites": [["Pa", "8c", 0.25, 0.25, 0.25], ["Ru", "24e", 0.2647, 0, 0], ["P", "4a", 0, 0, 0]], "relaxed_in": "r²SCAN", "starting_structure": "a calculated one from the Alexandria database"}, "ground_state": {"method": "r²SCAN", "program": "dft", "energy_above_hull_meV_per_atom": 0, "magnetic_order": "none"}, "notes_on_the_results": {"notes": ["By Löwdin's projections, Ru's d orbitals hold 7.31 electrons, and dxy + dx²−y² − (dxz + dyz)/2 − dz² is +0.11, with z along the axis of Vzz. These counts move charge from anions to cations, so they compare only between sites with like neighbours, and to about 0.03 electron. A positive imbalance makes Vzz more positive, but uneven p orbitals, which aren't counted, often outweigh it."]}, "run_times": {"this_property": ["r²SCAN single point with electric field gradients, 2 runs (9 atoms): 33 s (11×11×11 k-mesh) and 51 s (14×14×14 k-mesh) on 4 vCPUs (Intel Xeon).", "r²SCAN single point (9 atoms, 9×9×9 k-mesh): 18 s on 4 vCPUs (Intel Xeon).", "Together these used 6.8 vCPU-minutes."]}}